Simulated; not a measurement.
{"formula": "W2MoSe2S4", "space_group": "P-6m2", "property": "point defect", "of": {"defect": "S on Se's site"}, "method": {"name": "HSE06 supercell at one k-point, with the atoms held where r²SCAN+rVV10 left them after a search in PBEsol, and corrected for its size", "program": "VASP 6.6.1, with our DFT code for the band gap and the permittivities, and pydefect 0.10.1 for the correction"}, "notes": ["Charges from +2 to −2 were calculated, in a supercell of 81 atoms whose images lie 9.6 Å apart. There, at one mean-value k-point, away from Γ, VASP relaxed 15 defect structures with PBEsol, and then, with r²SCAN+rVV10, the best at each charge that the defect held. A relaxation stops, often at its first step in the second functional, once it is predicted to gain under 4 meV more in the first or 8 meV in the second, and that gain is counted. One that runs out of steps may have up to 50 meV left. The size correction (after Kumagai and Oba) uses a static permittivity of 5.1 to 14.0 by axis.", "An electron that might trap itself beside it wasn't sought. Only the nearest neighbours are listed, so longer bonds may be left out.", "The remaining notes are on the crystal's structure and ground state.", "The gap in r²SCAN+rVV10 is typically 20 to 30% too narrow, by our tests."], "values": {"host_band_gap_eV": 1.48, "stable_charges": [0], "transition_levels": []}, "structure": {"cell": {"a": 3.21, "c": 19.655}, "sites": [["W", "2g", 0, 0, 0.327], ["Mo", "1c", "1/3", "2/3", 0], ["Se", "2g", 0, 0, 0.086], ["S", "2h", "1/3", "2/3", 0.2481], ["S", "2h", "1/3", "2/3", 0.4058]], "relaxed_in": "r²SCAN+rVV10", "starting_structure": "a calculated one from the Alexandria database"}, "ground_state": {"method": "r²SCAN+rVV10", "program": "our DFT code", "energy_above_hull_meV_per_atom": 20, "magnetic_order": "none"}, "notes_on_the_results": {"notes": ["VASP then ran HSE06 on one of the defect's structures and on the perfect cell, with the atoms held. Those are the states that were stable in r²SCAN or might become so, and the hybrid hasn't tested any other charge. The valence-band top is the perfect cell's highest level, moved by r²SCAN's step from its k-point to the true top, and the gap of 1.5 eV is HSE06's by our DFT code. These values leave out spin–orbit coupling, which narrows the ground state's gap by 0.05 eV.", "The defect is neutral at every Fermi level, with no level found in the gap. No positive state was found to be stable in the gap. No negative state was found to be stable in the gap.", "Counting from the valence-band top, the study from r²SCAN+rVV10's energies, in the same gap, has no level in the gap.", "At a charge of 0, it has 3 Mo at 2.38 Å, where Se had 3 Mo at 2.51 Å."], "on_the_method": {"known_error": "This sort of defect wasn't checked systematically, but donors' levels deeper than 0.1 eV were 0.3 eV from measured ones on average, and anion vacancies' 0.5 eV."}}, "run_times": {"this_property": ["Our DFT code, r²SCAN single point, 2 runs (9 atoms): 16 s (98 k-points) and 18 s (288 k-points) on 4 vCPUs (AMD EPYC).", "Our DFT code, r²SCAN single point with band energies, 3 runs (9 atoms, 98 k-points): from 13 s (bands at 28 k-points) to 22 s (bands at 67 k-points) on 4 vCPUs (AMD EPYC), summing to 48 s.", "Our DFT code, HSE06 single point with band energies (9 atoms, 162 k-points, bands at 1 k-point): 62 s on 16 vCPUs (Intel Xeon).", "Our DFT code, r²SCAN single point with band energies (9 atoms, 162 k-points, bands at 4 k-points): 8 s on 4 vCPUs (Intel Xeon).", "Our DFT code, r²SCAN DFPT Γ-point phonons, permittivity and Born charges with their ground state (9 atoms, 200 k-points, further k-points of its own for the field's response): 52 s on 16 vCPUs (Intel Xeon).", "pydefect, finite-size charge corrections, 12 runs: 2 to 4 s each on 4 vCPUs, summing to 33 s.", "Its runs, timed or not, include those on the perfect crystal, and the semilocal search for the defect's structures."]}}